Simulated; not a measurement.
{"formula": "GeSi", "crystal": "ordered SiGe", "space_group": "F-43m", "property": "how much a point defect lowers the lattice thermal conductivity", "of": {"defect": "H between the atoms", "charge": -1, "unpaired_electrons": 0, "masses_amu": {"H": 1.0}, "1e20_per_cm3_as_percent_of_the_atoms": 0.21}, "series": ["Defects between the atoms in ordered SiGe, at a charge of −1, as scatterers of heat", "H between the atoms in ordered SiGe, at each charge, as a scatterer of heat", "H between the atoms in different crystals, at a charge of −1, as a scatterer of heat"], "method": {"programs": "VASP 6.6.1 for the forces, phono3py 4.13 for three-phonon scattering and the Boltzmann equation, FourPhonon 1.3 for four-phonon scattering, and our own scripts for the sum over the three lowest branches, isotope scattering (by Tamura's formula), relaxations, force constants and T-matrix", "steps": ["The defect's spin and starting structure were taken from a separate search of ours in VASP, among several structures. By that search's energies in r²SCAN, set against HSE06's band edges, this is its stable charge for Fermi levels from 0.49 to 1.09 eV above the valence-band top, in a gap of 1.09 eV.", "It was relaxed in r²SCAN in supercells of 64 and 216 sites, and from r²SCAN's structure in HSE06 and in PBEsol in 64, each at that method's own lattice constants, in a uniform background charge. Since one k-point can distort a defect in the small supercell, r²SCAN relaxed it there with 4 symmetric ones, and the force that one alone then leaves was taken out of the other two methods' relaxations. Its distances and stretching constants are given for the large supercell in r²SCAN, and for the small one in the other two.", "In each of those, force constants were calculated for the guest and its first neighbours, and for any far-moved or spin-bearing atoms and their neighbours, by moves of ±0.02 Å, with symmetry used for equivalent atoms. HSE06 and PBEsol take the change from the small supercell to the large one from r²SCAN. Further out, to about 11 Å, the change in the force constants comes from the defect's strain and the pure crystal's third-order constants.", "Each phonon's rate of scattering is the T-matrix's, which holds to all orders for one defect in an endless crystal (after Mingo and others, 2010). It's averaged over the defect's orientations, multiplied by the concentration, and added to the phonon's other rates. A rate that is given for a frequency is a weighted mean over the phonons within about 12% of it, each scaled to it as the fourth power (or within about 20% and as the square, for the pure crystal's). So near a sharp resonance it can be far from the rate at that very frequency. Mass and bonds interfere, so their separate parts don't add up to the whole. A resonance here is a frequency at which one scattering channel's phase shift rises through an odd multiple of π/2, where that channel scatters as strongly as it can. It may be sharp or very broad, and is counted only if the shift goes on by at least 0.1π before it falls back. The shifts are found with the crystal's spectrum smoothed over about 0.2% of its highest frequency, so a resonance that needs a sharper feature of that spectrum, such as a flat band's edge, isn't counted. In 200 tests on coarser grids of frequencies and wavevectors, 96% gave the same result within 3%. In the others the lowest resonance moved by up to 60%, or was found on only one grid.", "The pure crystal was relaxed in each method, at 0 K and with no thermal expansion. HSE06's was relaxed in r²SCAN with the hybrid's change in the forces and stress added, as found in a supercell of 64 atoms.", "Its harmonic force constants come from moving each atom by ±0.02 Å, in r²SCAN in a supercell of 216 atoms. HSE06's and PBEsol's are those, plus the method's own difference from r²SCAN in 64 atoms. Each supercell has one k-point, away from Γ, and a cutoff of 420 eV. The host's Ge has its d shell in the PAW core. The dipoles' long-range part has VASP's Born charges in PBEsol, and the electronic permittivity in r²SCAN from our DFT code.", "Its third- and fourth-order constants were fitted to the forces in small, randomly shaken supercells, in r²SCAN and in PBEsol. HSE06 has no fit of its own. It takes r²SCAN's, with the third order multiplied by 1.01, the ratio of the two methods' cubic forces in one shaken supercell.", "The conductivity is the lattice's alone, with three-phonon, four-phonon and natural isotope scattering, and is a mean over directions unless one is named. Relaxation times were summed over a mesh of 29,791 wavevectors, except in the three lowest branches, which our own script summed over 6,000 distinct ones that crowd towards Γ. There the three- and four-phonon rates are interpolated, with the three-phonon ones near Γ calculated on meshes two and four times as fine. For longer waves than were calculated, both are taken to fall as the square of the frequency. What the full solution of the Boltzmann equation adds to the relaxation times' result was taken from a mesh of 9,261 wavevectors, and the tunnelling between branches was added."], "known_error": "This method missed our pass mark against measurements at 300 K. For 11 impurities that give few free carriers, r²SCAN's added thermal resistivity is typically off by a factor of 1.6, either way, where the mark was 1.5. The worst three are off by 2.5 to 3, and the conductivity itself typically by 22%. Of 21 pairs of their samples that differ clearly, 15 are in the right order. A twelfth impurity gave no result. No interstitial is in that check. It's much worse for dopants that give free carriers. For five in Si, 3C-SiC and GaN, the measured added resistivity is typically four times r²SCAN's, and can be far more, probably because the carriers' own scattering is left out. So these values aren't those of a crystal with that many free carriers. The change in the force constants is cut off beyond the nearest atoms, in every method alike. Against r²SCAN's own forces for a frozen sound wave, on ten dopants, that put the bonds' part of the scattering off by about 10% in the middle of the acoustic band, and by a typical factor of 1.5 (2.7 at worst) at the lowest frequencies tested, either way. Against published calculations of 12 defects, r²SCAN's added resistivity is within 40% for nine. For three shallow dopants it's about two to four times smaller than theirs, which we haven't explained."}, "results": {"r²SCAN": {"mean_conductivity_at_300_K_without_free_carriers_W_per_m_K": {"pure": 128, "1e17 per cm³": 128, "1e18 per cm³": 127, "1e19 per cm³": 119, "1e20 per cm³": 82.4, "1e21 per cm³": 36.5}, "defects_per_cm3_that_lower_it_by": {"a tenth": 1.5e+19, "half": 2.3e+20}, "with_1e20_defects_per_cm3": {"fall_at_300_K_percent": 36, "added_thermal_resistivity_at_300_K_m_K_per_kW": 4.3, "conductivity_at_300_K_with_part_of_the_scattering_W_per_m_K": {"the change of the bonds alone, as if the guest had no mass": 82.6}, "other_conductivities_W_per_m_K": {"at 200 K": {"pure": 194, "with_defects": 119}, "at 400 K": {"pure": 95.0, "with_defects": 64.7}, "at 600 K": {"pure": 61.1, "with_defects": 45.6}, "with boundaries that limit free paths to 20 nm, at 300 K": {"pure": 10.5, "with_defects": 9.05}, "with boundaries that limit free paths to 100 nm, at 300 K": {"pure": 29.5, "with_defects": 21.4}, "with boundaries that limit free paths to 1000 nm, at 300 K": {"pure": 73.1, "with_defects": 45.5}}, "below_which_half_of_the_heat_is_carried_by_relaxation_times_at_300_K": {"frequency_THz": {"pure": 2.1}, "free_path_nm": {"pure": 780}}, "mean_scattering_rates_of_phonons_at_300_K_per_ns": {"0.5 THz": {"by_the_defects": 0.0053, "by_their_bonds_alone": 0.0053, "in_the_pure_crystal": 0.74}, "1 THz": {"by_the_defects": 0.092, "by_their_bonds_alone": 0.092, "in_the_pure_crystal": 1.9}, "1.5 THz": {"by_the_defects": 0.57, "by_their_bonds_alone": 0.57, "in_the_pure_crystal": 2.6}, "2 THz": {"by_the_defects": 2.9, "by_their_bonds_alone": 2.9, "in_the_pure_crystal": 4.0}, "3 THz": {"by_the_defects": 44, "by_their_bonds_alone": 44, "in_the_pure_crystal": 22}, "4 THz": {"by_the_defects": 24, "by_their_bonds_alone": 24, "in_the_pure_crystal": 33}}}, "lowest_resonance": "none up to 4.8 THz, below which over 90% of the pure crystal's heat is carried", "the_guest's_neighbours": [{"to": "1 Si", "distance_Å": 1.62, "stretching_constant_eV_per_Å2": 5.2}, {"to": "3 Si", "distance_Å": 2.54, "stretching_constant_eV_per_Å2": -0.6}, {"to": "3 Ge", "distance_Å": 2.68, "stretching_constant_eV_per_Å2": 1.1}, {"to": "3 Ge", "distance_Å": 2.97, "stretching_constant_eV_per_Å2": 0.2}], "principal_stiffnesses_against_moving_that_atom_alone_eV_per_Å2": {"H": [2.4, 2.4, 7.4]}}, "HSE06": {"mean_conductivity_at_300_K_without_free_carriers_W_per_m_K": {"pure": 133, "1e17 per cm³": 133, "1e18 per cm³": 132, "1e19 per cm³": 124, "1e20 per cm³": 86.0, "1e21 per cm³": 38.9}, "defects_per_cm3_that_lower_it_by": {"a tenth": 1.5e+19, "half": 2.3e+20}, "with_1e20_defects_per_cm3": {"fall_at_300_K_percent": 36, "added_thermal_resistivity_at_300_K_m_K_per_kW": 4.1, "conductivity_at_300_K_with_part_of_the_scattering_W_per_m_K": {"the change of the bonds alone, as if the guest had no mass": 86.2}, "other_conductivities_W_per_m_K": {"at 200 K": {"pure": 203, "with_defects": 125}, "at 400 K": {"pure": 99.5, "with_defects": 67.4}, "at 600 K": {"pure": 64.4, "with_defects": 47.7}, "with boundaries that limit free paths to 20 nm, at 300 K": {"pure": 10.7, "with_defects": 9.27}, "with boundaries that limit free paths to 100 nm, at 300 K": {"pure": 30.5, "with_defects": 22.0}, "with boundaries that limit free paths to 1000 nm, at 300 K": {"pure": 75.5, "with_defects": 46.7}}, "below_which_half_of_the_heat_is_carried_by_relaxation_times_at_300_K": {"frequency_THz": {"pure": 2.2}, "free_path_nm": {"pure": 810}}, "mean_scattering_rates_of_phonons_at_300_K_per_ns": {"0.5 THz": {"by_the_defects": 0.0051, "by_their_bonds_alone": 0.0051, "in_the_pure_crystal": 0.68}, "1 THz": {"by_the_defects": 0.089, "by_their_bonds_alone": 0.089, "in_the_pure_crystal": 1.9}, "1.5 THz": {"by_the_defects": 0.55, "by_their_bonds_alone": 0.55, "in_the_pure_crystal": 2.6}, "2 THz": {"by_the_defects": 2.8, "by_their_bonds_alone": 2.8, "in_the_pure_crystal": 3.8}, "3 THz": {"by_the_defects": 45, "by_their_bonds_alone": 44, "in_the_pure_crystal": 22}, "4 THz": {"by_the_defects": 24, "by_their_bonds_alone": 24, "in_the_pure_crystal": 30}}}, "lowest_resonance": "none up to 4.9 THz, below which over 90% of the pure crystal's heat is carried", "the_guest's_neighbours": [{"to": "1 Si", "distance_Å": 1.62, "stretching_constant_eV_per_Å2": 4.9}, {"to": "3 Si", "distance_Å": 2.52, "stretching_constant_eV_per_Å2": -0.5}, {"to": "3 Ge", "distance_Å": 2.69, "stretching_constant_eV_per_Å2": 1.0}, {"to": "3 Ge", "distance_Å": 2.95, "stretching_constant_eV_per_Å2": 0.2}], "principal_stiffnesses_against_moving_that_atom_alone_eV_per_Å2": {"H": [2.4, 2.4, 7.2]}}, "PBEsol": {"mean_conductivity_at_300_K_without_free_carriers_W_per_m_K": {"pure": 107, "1e17 per cm³": 107, "1e18 per cm³": 106, "1e19 per cm³": 99.0, "1e20 per cm³": 68.7, "1e21 per cm³": 32.4}, "defects_per_cm3_that_lower_it_by": {"a tenth": 1.4e+19, "half": 2.3e+20}, "with_1e20_defects_per_cm3": {"fall_at_300_K_percent": 36, "added_thermal_resistivity_at_300_K_m_K_per_kW": 5.2, "conductivity_at_300_K_with_part_of_the_scattering_W_per_m_K": {"the change of the bonds alone, as if the guest had no mass": 68.8}, "other_conductivities_W_per_m_K": {"at 200 K": {"pure": 168, "with_defects": 101}, "at 400 K": {"pure": 77.5, "with_defects": 53.0}, "at 600 K": {"pure": 48.1, "with_defects": 36.4}, "with boundaries that limit free paths to 20 nm, at 300 K": {"pure": 9.7, "with_defects": 8.18}, "with boundaries that limit free paths to 100 nm, at 300 K": {"pure": 26.1, "with_defects": 18.3}, "with boundaries that limit free paths to 1000 nm, at 300 K": {"pure": 61.0, "with_defects": 37.3}}, "below_which_half_of_the_heat_is_carried_by_relaxation_times_at_300_K": {"frequency_THz": {"pure": 1.9}, "free_path_nm": {"pure": 840}}, "mean_scattering_rates_of_phonons_at_300_K_per_ns": {"0.5 THz": {"by_the_defects": 0.0071, "by_their_bonds_alone": 0.0071, "in_the_pure_crystal": 0.9}, "1 THz": {"by_the_defects": 0.13, "by_their_bonds_alone": 0.13, "in_the_pure_crystal": 2.1}, "1.5 THz": {"by_the_defects": 0.98, "by_their_bonds_alone": 0.97, "in_the_pure_crystal": 2.7}, "2 THz": {"by_the_defects": 16, "by_their_bonds_alone": 16, "in_the_pure_crystal": 7.5}, "3 THz": {"by_the_defects": 44, "by_their_bonds_alone": 44, "in_the_pure_crystal": 34}, "4 THz": {"by_the_defects": 27, "by_their_bonds_alone": 27, "in_the_pure_crystal": 35}}}, "lowest_resonance": "none up to 4.4 THz, below which over 90% of the pure crystal's heat is carried", "the_guest's_neighbours": [{"to": "1 Si", "distance_Å": 1.66, "stretching_constant_eV_per_Å2": 3.9}, {"to": "3 Si", "distance_Å": 2.51, "stretching_constant_eV_per_Å2": -0.6}, {"to": "3 Ge", "distance_Å": 2.72, "stretching_constant_eV_per_Å2": 0.9}, {"to": "3 Ge", "distance_Å": 2.94, "stretching_constant_eV_per_Å2": 0.2}], "principal_stiffnesses_against_moving_that_atom_alone_eV_per_Å2": {"H": [1.9, 1.9, 5.9]}}}, "agreement": "At 300 K, 1e20 of these defects per cm³ lower the mean conductivity by 36% in r²SCAN, 36% in HSE06 and 36% in PBEsol. So the methods roughly agree on the added resistivity, whose largest value is 1.27 times the smallest. None of them has a resonance in the range that was searched.", "structure": {"host": {"cell_in_Å": {"r²SCAN": {"a": 5.553}, "HSE06": {"a": 5.546}, "PBEsol": {"a": 5.56}}, "sites_in_r²SCAN": [["Ge", "4a", 0.0, 0.0, 0.0], ["Si", "4c", 0.25, 0.25, 0.25]], "starting_structure": "a calculated one from the Materials Project"}, "the_guest's_place_in_r²SCAN_as_fractions_of_the_cell": [0.466, 0.966, 0.966], "nearby_atoms_in_r²SCAN_in_Å_from_the_guest_with_x_along_a_and_y_in_the_plane_of_a_and_b": [["H", 0.0, 0.0, 0.0], ["Si", -0.93, -0.93, -0.93], ["Si", -1.21, 1.58, 1.58], ["Si", 1.58, -1.21, 1.58], ["Si", 1.58, 1.58, -1.21], ["Ge", -2.67, 0.22, 0.22], ["Ge", 0.22, -2.67, 0.22], ["Ge", 0.22, 0.22, -2.67], ["Ge", 0.18, 2.96, 0.18], ["Ge", 0.18, 0.18, 2.95], ["Ge", 2.96, 0.18, 0.18], ["Ge", -2.46, -2.46, -2.46]]}, "notes": {"on all the methods": ["These values are for this defect alone, spread at random, with no clusters or precipitates. The higher concentrations may be far more than the crystal can dissolve.", "A charged defect comes with free carriers or with other defects that balance its charge, and their own scattering is left out, as is any heat that carriers conduct. For a shallow dopant, the free carriers can scatter more than the dopant does.", "Spin–orbit coupling is left out.", "In r²SCAN, the added resistivity at 1e20 per cm³ changes by 0.95% without the finest mesh of wavevectors, by relaxation times.", "In the small supercell, one k-point leaves a force of up to 0.20 eV/Å in r²SCAN on the structure that was relaxed with several. So the defect feels its periodic images strongly there, and the other methods' differences from r²SCAN are less sure.", "The real material's atoms are disordered, which scatters phonons strongly. This ordered model conducts much better, so a defect lowers its conductivity by a larger share.", "The pure crystal's own force constants and scattering rates were calculated once beforehand, in 105 core-hours, which the runs below leave out.", "VASP prints its BRMIX warning once in a charged cell's first, rough run, since that starts from neutral atoms' density. That one is harmless."], "on r²SCAN": ["Left free, it lost some of the symmetry of r²SCAN's structure in the small supercell, but gained under 1 meV by that. The single k-point lacks that symmetry too and is the likely cause, so it was relaxed again with the symmetry held, and that is the structure used."]}, "run_times": ["r²SCAN relaxation in VASP, 3 runs (65 to 217 atoms): 275 to 763 s each on 32 vCPUs (AMD EPYC, Intel Xeon).", "r²SCAN relaxation in VASP (65 atoms): 49 s on 16 vCPUs (AMD EPYC).", "r²SCAN force constants in VASP (65 atoms): 1,253 s on 16 vCPUs (AMD EPYC).", "the change in the force constants, and the supercell's stability, 4 runs: 2 s each on 4 vCPUs (AMD EPYC).", "r²SCAN force constants in VASP, 6 runs (217 atoms): 916 to 1,551 s each on 32 vCPUs (AMD EPYC, Intel Xeon).", "the T-matrix, and the Boltzmann equation in phono3py, 3 runs: 248 to 485 s each on 16 vCPUs (Intel Xeon).", "the scattering's phase shifts, for any resonances, 3 runs: 71 to 84 s each on 16 vCPUs (AMD EPYC, Intel Xeon).", "HSE06 relaxation in VASP (65 atoms): 289 s on 16 vCPUs (AMD EPYC).", "HSE06 force constants in VASP, 2 runs (65 atoms): 1,257 to 1,544 s each on 16 vCPUs (AMD EPYC).", "PBEsol relaxation in VASP (65 atoms): 94 s on 16 vCPUs (AMD EPYC).", "PBEsol force constants in VASP (65 atoms): 512 s on 16 vCPUs (AMD EPYC)."]}